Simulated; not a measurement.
{"material": "4 layers of BN, stacked as Ab Ca Bc Cb", "series": ["4 layers of BN: the stacking changes"], "method": "Plane-wave PAW DFT in VASP, with static nuclei and a dipole correction, for a free-standing stack. It's relaxed in r²SCAN+rVV10 at 550 eV and 15×15 k-points, and again in each of rev-vdW-DF2, optB86b-vdW and LDA, on that method's own lattice. The lattice is the lone layer's. HSE06-D3(BJ) gives single points on the r²SCAN+rVV10 structures, at 450 eV and 12×12 k-points. Levels are generalised Kohn–Sham ones, on the mesh and the lines of symmetry, or for HSE06 on its mesh and at the main method's edges and valleys. Spin–orbit coupling is left out unless it's named, and starts with spin were tried in r²SCAN+rVV10. Each layer's type of structure is assumed, and it may never have been made in that form. The stacking is chosen, and keeps its threefold symmetry. It needn't be the lowest. The FFT grids are set by hand, so that compared runs share them, and VASP warns wherever one is under its accurate size.", "definitions": "A stacking's letters are its planes' sites from the bottom, with capitals for the anions and a space between layers. Two layers are parallel if the sites run the same way from the first plane of each to its second. The binding energy is against the layers alone on the same lattice, per area of one interface, and a spacing is between the facing planes of atoms. The potential's step is the electrostatic potential in the vacuum above less that below, and so is positive where the dipole points up. An electron's vacuum level is that much higher below than above. The polarisation is the dipole per area, which is ε₀ times the step. The moved electrons are those that cross the middle of a gap as the layers are put together.", "known_errors": ["Against measurements, r²SCAN+rVV10's mean absolute error, as a share of their mean, is 16% for the steps of BN's and four dichalcogenides' parallel stacks of 2 to 6 layers (chiefly Wang et al., arXiv:2108.07659, and Cao et al., arXiv:2407.20303; 14 values, mostly too low; 18% in changes between like cases, with 13 of 16 the right way; mark met); 0.3% for hexagonal layers' lattice constants, against their bulk crystals' (11 values, mostly too high; 2.2% in changes between like cases, with 53 of 53 the right way; mark met); 1.6% for the distances between layers' middles, against their bulk crystals' (13 values, mostly too high; 3.4% in changes between like cases, with 67 of 67 the right way; mark met). The marks are our own, and were set beforehand.", "r²SCAN+rVV10's steps are 10% off measured ones in bilayers and 20% in thicker stacks, for BN and dichalcogenides. It puts MoS₂'s above those of WS₂, MoSe₂ and WSe₂, where the one study of all four puts it lowest.", "The LDA has no long-range dispersion. Its binding energies in an early sample of bilayers differ from r²SCAN+rVV10's by 34% (144 cases, mostly below, and 50% at worst).", "Band edges and gaps weren't checked against measurements. These methods' gaps, HSE06's included, are usually under a free layer's quasiparticle gap."], "layers": [{"layer": "BN", "structure": "a flat honeycomb", "r²SCAN+rVV10": {"own_lattice_constant_A": 2.498, "strain_percent": 0.0, "size_of_its_own_step_V": 0.0}}], "each_layer_against_the_one_below": ["parallel", "parallel", "antiparallel"], "lattice_constant_A": {"r²SCAN+rVV10": 2.498, "rev-vdW-DF2": 2.509, "optB86b-vdW": 2.51, "LDA": 2.489}, "binding_energy_meV_per_A2": {"r²SCAN+rVV10": 21.19, "LDA": 10.21}, "spacings_from_the_bottom_A": {"r²SCAN+rVV10": [3.278, 3.264, 3.286], "rev-vdW-DF2": [3.273, 3.26, 3.285], "optB86b-vdW": [3.258, 3.247, 3.271], "LDA": [3.228, 3.228, 3.248]}, "potential's_step_mV": {"r²SCAN+rVV10": -243.6, "rev-vdW-DF2": -278.9, "optB86b-vdW": -289.2, "LDA": -298.7, "HSE06-D3(BJ)": -230.7}, "methods_agree_on_its_sign": "yes", "polarisation_pC_per_m": {"r²SCAN+rVV10": -2.157, "rev-vdW-DF2": -2.469, "optB86b-vdW": -2.561, "LDA": -2.645, "HSE06-D3(BJ)": -2.043}, "rise_of_the_mean_potential_at_the_atoms_from_each_layer_to_the_next_mV": {"r²SCAN+rVV10": [-94.1, -120.6, -26.5], "rev-vdW-DF2": [-108.0, -138.0, -30.5], "rev-vdW-DF2 with spin–orbit coupling": [-108.0, -138.0, -30.5], "optB86b-vdW": [-118.0, -142.7, -25.9], "LDA": [-131.1, -145.5, -19.6], "HSE06": [-90.4, -114.7, -23.4]}, "electrons_moved_up_across_each_gap_1e12_per_cm2": {"r²SCAN+rVV10": [2.94, 3.2, 0.15]}, "gap_eV": {"r²SCAN+rVV10": 4.815, "rev-vdW-DF2": 4.176, "rev-vdW-DF2 with spin–orbit coupling": 4.176, "optB86b-vdW": 4.185, "LDA": 4.044, "HSE06": 5.551}, "valence_and_conduction_edges_against_the_vacuum_above_eV": {"r²SCAN+rVV10": [-6.094, -1.28], "rev-vdW-DF2": [-6.04, -1.863], "rev-vdW-DF2 with spin–orbit coupling": [-6.04, -1.863], "optB86b-vdW": [-6.008, -1.823], "LDA": [-6.134, -2.089], "HSE06": [-6.626, -1.075]}, "their_places": {"r²SCAN+rVV10": ["0.95 of the way from Γ to K, with 0%, 1%, 38% and 61% on the layers from the bottom", "M, with 32%, 39%, 24% and 5% on the layers from the bottom"], "rev-vdW-DF2 with spin–orbit coupling": ["0.95 of the way from Γ to K, with 0%, 1%, 37% and 63% on the layers from the bottom", "M, with 36%, 38%, 21% and 5% on the layers from the bottom"], "HSE06": ["0.95 of the way from Γ to K, with 0%, 1%, 38% and 61% on the layers from the bottom", "M, with 32%, 38%, 24% and 6% on the layers from the bottom"]}, "r²SCAN+rVV10_structure": {"cell_A": [[2.1632, -1.2489, 0.0], [2.1632, 1.2489, 0.0], [0.0, 0.0, 24.0]], "fractional_positions": {"N": "0.0000 0.0000 0.2953; 0.6667 0.6667 0.4319; 0.3333 0.3333 0.5679; 0.6667 0.6667 0.7049", "B": "0.3333 0.3333 0.2954; 0.0000 0.0000 0.4319; 0.6667 0.6667 0.5679; 0.3333 0.3333 0.7048"}}, "run_times": ["r²SCAN+rVV10 relaxation in VASP, 3 runs (2 atoms): 38 to 69 s each on 8 vCPUs (AMD EPYC).", "r²SCAN+rVV10 relaxation in VASP (8 atoms): 356 s on 16 vCPUs (Intel Xeon).", "r²SCAN+rVV10 single point and bands in VASP (8 atoms): 157 s on 32 vCPUs (AMD EPYC).", "rev-vdW-DF2 relaxation in VASP, 3 runs (2 to 8 atoms): 31 to 283 s each on 8 vCPUs (AMD EPYC).", "rev-vdW-DF2 single point and bands in VASP (8 atoms): 187 s on 16 vCPUs (Intel Xeon).", "rev-vdW-DF2 single point and bands with spin–orbit coupling in VASP (8 atoms): 360 s on 32 vCPUs (AMD EPYC).", "optB86b-vdW relaxation in VASP, 3 runs (2 to 8 atoms): 43 to 382 s each on 8 vCPUs (AMD EPYC, Intel Xeon).", "optB86b-vdW single point and bands in VASP (8 atoms): 87 s on 16 vCPUs (AMD EPYC).", "LDA relaxation in VASP, 3 runs (2 to 8 atoms): 16 to 219 s each on 8 vCPUs (AMD EPYC).", "LDA single point and bands in VASP (8 atoms): 128 s on 16 vCPUs (AMD EPYC).", "r²SCAN+rVV10 single points with spin in VASP (8 atoms): 307 s on 16 vCPUs (Intel Xeon).", "r²SCAN+rVV10 single points of the layers, together and alone, in VASP (8 atoms): 248 s on 16 vCPUs (Intel Xeon).", "HSE06-D3(BJ) single point in VASP (8 atoms): 381 s on 32 vCPUs (AMD EPYC)."]}